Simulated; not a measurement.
{"formula": "LiCuIn2Te4", "space_group": "I-4", "property": "band gap", "method": {"name": "HSE06, without phonons or spin–orbit coupling, but for the values that name the coupling", "program": "dft", "known_error": "In our tests on 80 compounds of Cu or Ag, HSE06 missed the measured gap by 0.35 eV on average, and was usually too narrow."}, "notes": ["The change that spin–orbit coupling makes to the gap is from HSE06 made self-consistent with it."], "structure": {"cell": {"a": 6.281, "c": 12.6}, "sites": [["Li", "2a", 0, 0, 0], ["Cu", "2c", 0, 0.5, 0.25], ["In", "2b", 0, 0, 0.5], ["In", "2d", 0, 0.5, 0.75], ["Te", "8g", 0.2273, 0.2592, 0.129]], "relaxed_in": "r²SCAN+rVV10", "starting_structure": "a calculated one from the Materials Project"}, "values": {"band_gap_eV": 1.58, "gap_type": "direct", "valence_top_at": "Γ", "conduction_bottom_at": "Γ", "least_direct_gap_eV": 1.58, "band_gap_with_spin_orbit_eV": 1.31, "least_direct_gap_with_spin_orbit_eV": 1.31}, "ground_state": {"method": "r²SCAN+rVV10", "program": "dft", "energy_above_hull_meV_per_atom": 6, "band_gap_eV": 1.05, "band_gap_with_spin_orbit_eV": 0.85, "magnetic_order": "none"}, "run_times": {"this_property": ["HSE06 single point with band energies (8 atoms, 75 k-points, bands at 4 k-points): 22 s on 16 vCPUs (AMD EPYC).", "HSE06 single point (8 atoms, 16 k-points): 8 s on 16 vCPUs (AMD EPYC).", "HSE06+SOC single point (8 atoms, 16 k-points): 44 s on 16 vCPUs (AMD EPYC).", "Together these used 20 vCPU-minutes."]}}